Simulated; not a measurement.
{"formula": "La3Si2O7Cl3", "space_group": "P2_1", "property": "refractive index and optical absorption", "method": {"name": "r²SCAN by independent particles, moved to HSE06's gap, without excitons, local fields, phonons or spin–orbit coupling", "program": "dft", "known_error": "In our tests on 54 crystals with direct gaps over 1.2 eV, it missed the refractive index measured below the gap by 3% on average, while Abbe numbers were about a quarter too high, and absorption near the edge was often only half the measured."}, "notes": ["r²SCAN misplaces the f levels of La, so the transitions from or to them are unreliable.", "The onsets share the error of HSE06's gap. In our tests on 19 crystals other than halides to which it gave over 6 eV, HSE06 missed the measured gap, mostly an edge of absorption, by 0.65 eV on average, and was usually too narrow.", "Coordinates of k are in the reciprocal axes of the conventional cell.", "The remaining notes are on the crystal's structure and ground state.", "The gap in r²SCAN is typically 20 to 30% too narrow, by our tests."], "caution": "Some of these results are doubtful; see the notes after them.", "structure": {"cell": {"a": 5.382, "b": 12.168, "c": 7.929, "beta": 108.82}, "sites": [["La", "2a", 0.0229, 0, 0.4213], ["La", "2a", 0.2878, 0.9745, 0.9707], ["La", "2a", 0.4359, 0.2535, 0.2999], ["Si", "2a", 0.217, 0.6611, 0.9347], ["Si", "2a", 0.3903, 0.5494, 0.3156], ["O", "2a", 0.0884, 0.1226, 0.129], ["O", "2a", 0.1008, 0.5075, 0.3072], ["O", "2a", 0.2698, 0.7876, 0.9021], ["O", "2a", 0.359, 0.5935, 0.811], ["O", "2a", 0.377, 0.6219, 0.1381], ["O", "2a", 0.4125, 0.9487, 0.6966], ["O", "2a", 0.4474, 0.1112, 0.5031], ["Cl", "2a", 0.0122, 0.75, 0.4937], ["Cl", "2a", 0.1593, 0.3743, 0.9405], ["Cl", "2a", 0.4583, 0.8803, 0.3362]], "relaxed_in": "r²SCAN", "starting_structure": "a measured one from the Crystallography Open Database"}, "values": {"refractive_index_at_long_wavelengths": 1.82, "electronic_permittivity": 3.3, "refractive_index_at_589_nm": 1.84, "refractive_index_at_589_nm_by_polarisation": {"along b": 1.83, "at 3° from c": 1.84, "nearly perpendicular to the bc plane": 1.85}, "birefringence_at_long_wavelengths": 0.017, "birefringence_at_589_nm": 0.018, "abbe_number": 55, "onset_of_direct_absorption_at_1_per_μm_eV": 6.73, "onset_above_band_gap_eV": 0.24, "onset_of_direct_absorption_at_10_per_μm_eV": 6.92, "direct_absorption_at_589_nm_per_μm": 0, "efficiency_of_an_ideal_solar_cell_0.5_μm_thick_by_direct_absorption_percent": 0.0}, "ground_state": {"method": "r²SCAN", "program": "dft", "energy_above_hull_meV_per_atom": 0, "magnetic_order": "none"}, "notes_on_the_results": {"notes": ["Every transition is moved up by 1.82 eV, which makes the least direct gap 6.65 eV, as in HSE06. The band gap in HSE06 is 6.49 eV, and without phonons nothing is absorbed between the two.", "The transition across r²SCAN's least direct gap, at a point near k = (0.1, 0, 0.1), is forbidden or nearly so: its Kane energy 2|p|²/m is under 0.01 eV. The first transition at that point whose mean Kane energy is 1 eV or more lies 1.90 eV higher.", "The polarisations' onsets lie close together: their spread, from where one reaches 1 per μm to where all do, is 0.05 eV.", "Up to 14 eV, the mean ε₂, smoothed, has a peak of 5.3 at 9.6 eV.", "Spin–orbit coupling, which is left out, narrows the band gap by 0.07 eV, and may move the onsets by as much."]}, "run_times": {"this_property": ["HSE06 single point with band energies (30 atoms, 12 k-points, bands at 8 k-points): 7.1 min on 16 vCPUs (Intel Xeon).", "r²SCAN single point with independent-particle optics, 2 runs (30 atoms, 40 k-points): 30 s (1 k-point for the optics, 133 empty bands) and 13 min (172 empty bands) on 16 vCPUs (AMD EPYC).", "Together these used 5.6 vCPU-hours."]}}